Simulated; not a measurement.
{"formula": "Sc3TiRu4", "space_group": "R-3m", "property": "relaxed structure and formation energy", "method": {"name": "r²SCAN", "program": "dft", "known_error": "On alloys and other crystals with few anions or none in our tests, it missed measured formation enthalpies by 0.05 eV per atom and volumes by 1.5% on average. Its competing phases and elements may have used any of our builds. Put on one zero, their energies agreed within 0.13 meV per atom in nine of ten, but about one magnetic run in fifty ended in another state."}, "notes": ["A learned potential took the relaxation's first steps, and DFT finished it. No distortion of lower symmetry was looked for, except any that an order of spins or orbitals brings, so the crystal may be unstable against one.", "The hull is built from a list of measured and predicted phases of these elements, in the same method. Most of those were relaxed by a learned potential and then loosely by DFT, which in a few left the potential's cell as it was.", "In our tests the cohesive energies of 22 transition metals missed by 0.4 eV per atom on average, and a compound carries its elements' errors in proportion.", "The states at the Fermi level are averaged over about 0.1 eV.", "A label such as Sc1 counts that element's sites, in the structure's order.", "The formation energy is relative to hcp Sc (ferromagnetic in r²SCAN, unlike the real metal; the moments lower that metal by about 40 meV per Sc atom), ω-Ti (lower in r²SCAN than its usual form) and hcp Ru."], "values": {"formation_energy_eV_per_atom": -0.633, "energy_above_hull_meV_per_atom": 9, "cohesive_energy_eV_per_atom": 5.88, "band_gap_eV": 0.0, "states_at_fermi_level_per_eV_per_atom": 0.66, "unenhanced_sommerfeld_coefficient_mJ_per_K2_per_mol_of_atoms": 1.56, "density_g_per_cm3": 7.74, "volume_Å3_per_atom": 15.75, "magnetic_order": "none", "dimensions_of_bonding": 3, "is_polar": false, "nearest_neighbours_Å": {"Sc–Ru": 2.66, "Ti–Ru": 2.66}, "neighbours": {"Sc1": "8 Ru (6 at 2.76 and 2 at 2.80 Å) and 6 Sc at 3.16 Å", "Sc2": "8 Ru at 2.66 to 2.82 Å, 3 Ti at 3.15 Å and 3 Sc at 3.16 Å", "Ti": "8 Ru (2 at 2.66 and 6 at 2.71 Å) and 6 Sc at 3.15 Å", "Ru1": "5 Sc (1 at 2.66, 3 at 2.75 and 1 at 2.80 Å), 3 Ti at 2.71 Å and 6 Ru (3 at 3.09 and 3 at 3.15 Å)", "Ru2": "1 Ti at 2.66 Å, 7 Sc (3 at 2.71, 3 at 2.76 and 1 at 2.82 Å) and 3 Ru at 3.15 Å"}, "lowest_mixture_of_other_formulas": [{"formula": "ScRu", "space_group": "Pm-3m", "share_of_atoms": 0.5, "formation_energy_eV_per_atom": -0.559, "structure_is_from": "the Materials Project"}, {"formula": "ScTiRu2", "space_group": "P4/mmm", "share_of_atoms": 0.5, "formation_energy_eV_per_atom": -0.725, "structure_is_from": "OQMD"}], "energy_above_that_mixture_meV_per_atom": 9}, "structure": {"cell": {"a": 4.465, "c": 21.895}, "sites": [["Sc", "3a", 0, 0, 0], ["Sc", "6c", 0, 0, 0.2495], ["Ti", "3b", 0, 0, 0.5], ["Ru", "6c", 0, 0, 0.1279], ["Ru", "6c", 0, 0, 0.3785]], "relaxed_in": "r²SCAN", "before_relaxation": {"source": "a calculated one from the Alexandria database", "space_group": "R-3m", "cell": {"a": 4.495, "c": 21.979}, "sites": [["Sc", "3a", 0, 0, 0], ["Sc", "6c", 0, 0, 0.2497], ["Ti", "3b", 0, 0, 0.5], ["Ru", "6c", 0, 0, 0.1278], ["Ru", "6c", 0, 0, 0.3785]]}}, "notes_on_the_results": {"notes": ["Another structure of this formula, one built by analogy with a form of Sc₃TiNi₄, in space group P4/mmm, lies 4 meV per atom below the crystal, which counts as a tie, and has nearly the same volume.", "No lower state came from starting with parallel spins."]}, "run_times": {"relaxation_and_ground_state": ["The learned potential PET-MAD, first guess at the structure, which DFT may not use (8 atoms): 10 s on 4 vCPUs (AMD EPYC).", "r²SCAN single point, 5 runs (8 atoms): from 6 s (256 k-points, light settings) to 13 s (864 k-points) on 4 vCPUs, summing to 49 s.", "r²SCAN relaxation (8 atoms, 338 k-points, 5 steps): 13 s on 4 vCPUs (AMD EPYC).", "r²SCAN relaxation (8 atoms, 864 k-points, 4 steps): 9 s on 16 vCPUs (Intel Xeon).", "r²SCAN single point with band energies (8 atoms, 392 k-points, bands at 180 k-points): 22 s on 4 vCPUs (Intel Xeon).", "Together these used 8.7 vCPU-minutes."]}}